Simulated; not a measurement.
{"step": "Ni(CH2CHCH2)2* → Ni(CH2CHCH2)(CH2CCH2)* + H*", "covered_by": "Ni*, 24 in the cell, or 22.9 a nm²", "face": "δ-Ni₂Si(100)", "about": "Part of a network of reactions for the thermal atomic layer deposition of Ni2Si on itself. The slab was cut from the crystal at rev-vdW-DF2's lattice (a = 5.016, b = 3.715, c = 7.040 Å), and is 6.9 Å thick, with its lowest 44% of atoms held and Ni outermost. In rev-vdW-DF2 it had the lowest surface energy, by only 1 to 3%, of 57 endings of 9 low-index faces that aren't polar, each in its smallest cell, at chemical potentials midway between those of the film's equilibria with its two neighbouring solids. In rev-vdW-DF2's tests of this slab with Cl, CO and an adatom, a finer k-mesh than the energies' moved an energy of adsorption by up to 0.007 eV (0.5%), a wider cell (where the site was the same) by 0.009 eV (0.7%), and more held layers by 0.07 eV (5.0%), where the percentages are of those energies' mean size. The film is taken to be this form of the crystal, though it may grow in another, or be amorphous.", "method": "Plane-wave PAW DFT in our DFT code. rev-vdW-DF2 made the structures and vibrations, from starts that learned potentials proposed, and r²SCAN+rVV10, optB88-vdW and RPBE are single points on those structures. optB88-vdW is close kin to rev-vdW-DF2, so their agreement shows little. RPBE has no dispersion, so it binds large fragments too weakly, to the slab and to each other. A star marks what is adsorbed. Energies are electronic, with no zero-point energy unless they say so. PET-MAD ran with D3 dispersion. The slab is Ni48Si24, with its lowest 32 atoms held, in a cell of 1.05 nm² by 25 Å, with a dipole correction. Its k-mesh is 2×2 shifted for structures and 3×3 for energies, which are extrapolated from a Gaussian smearing of 0.2 eV. Each energy had a search for lower electronic states. rev-vdW-DF2's also tested for a magnet, and the other methods have spin only where it found one. In a bond or a structure the slab's atoms are marked (s) and the layer's (l), and z is from the slab's highest atom under the layer alone. Atoms count as bonded within 1.22 times the sum of their covalent radii plus 0.1 Å, and hollows of different stacking aren't told apart. Wavenumbers are with the slab held still, so by the reduced mass the stretch of a bond to one of its atoms is too low, by up to about half where that atom is much the lighter. The layer is held still too, so the stretch of a heavy atom's bond to one of its light atoms can be several times too low. The layer serves as the surface. Its atoms stay near their places in the lowest arrangement found in which all touch the slab, and none of the slab's moves by over about 1.8 Å. Each energy is taken against that layer alone. Whatever the equation names is added to the whole layer. Whether such a layer would form, or last at a process's temperature, isn't tested here. Each reactant and product is at its lowest found, in a cell of its own with the whole layer.", "the_layer_alone_in_rev-vdW-DF2": {"copies_by_their_bonds": {"Ni to 1 Ni": 8, "Ni to 3 Ni and 2 Si": 4, "Ni to 3 Ni": 4, "Ni to 1 Ni and 1 Si": 4, "Ni to 4 Ni and 1 Si": 4}, "contacts_of_bonding_length_between_copies": {"Ni–Ni": 72}}, "search": "The learned potential PET-MAD began 18 scans and 40 guesses with the bonds half made, and refined the lowest. DFT tried 3 of its lowest paths, and a lower one may exist. Moves between sites are taken to be faster than the step.", "known_errors": ["Against 15 barriers of small molecules on Ru, Rh, Ir and NiAl, derived from measurements (three are those of functionals that match molecular beams, one of them RPBE), the mean absolute error was 0.41 eV (46% of the mean size) in rev-vdW-DF2, 0.50 (55%) in r²SCAN+rVV10, 0.35 (39%) in optB88-vdW and 0.16 (18%) in RPBE. On average rev-vdW-DF2 put the 7 from the gas 0.56 eV (77%) too low, the 5 splittings on the surface 0.29 eV (31%) too low and the 3 recombinations 0.28 eV (22%) too high. In rev-vdW-DF2, 29 differences between them of over 0.2 eV (0.87 on average) were 58% off, and 86% had the right sign. So rev-vdW-DF2 missed our pass mark (0.2 eV and 25%, with differences under 50% off and 85% right in sign). RPBE met it. Trends between faces are barely tested. No measured case had a halogen, a precursor or a large ligand, or was on Mo or a silicide.", "In all 26 whole reactions that were checked against tabulated enthalpies (of metal halides, carbonyls and RuO₄), all four methods put the way from the gaseous precursor to the film too far uphill, by a mean 1.6 to 1.9 eV a molecule (47% to 57% of the mean size). Their spread doesn't show this error, and how it's shared among the steps is unknown.", "That check is of clean faces. Among spectators only two values were checked, water's binding among O on Ru and CO's barrier to burning among O on Rh (with 0.44 of a layer, against the measured 0.5), and the mean absolute error was 0.18 eV (20% of the mean size) in rev-vdW-DF2, 0.33 (37%) in r²SCAN+rVV10, 0.18 (21%) in optB88-vdW and 0.27 (30%) in RPBE. These are too few for a pass.", "A lower arrangement may exist. A fragment that is no step's reactant has seldom had such a start.", "Of 161 random states and tops on covered faces, a search twice as long from another seed found one lower by over 0.1 eV for 29 (18%), by 1.12 eV at most, and only a higher one for 25. It found one for 1 of the 2 that had none.", "In 14 random cases with no spin in the narrower cells, VASP's r²SCAN+rVV10 gave the saddles' heights over their two ends within 0.008 eV of this program's on average (1.0% of their mean size), and 0.04 eV at worst."], "outcome": "On the lowest proposed path DFT couldn't converge this step's saddle, so the barrier is only an estimate, which may be too high or too low. The top is no stationary point: DFT relaxed it with its reacting coordinates held where PET-MAD's path was highest, and with springs on any other bond within the adsorbate that was about to part. ", "top_above_the_reactants_eV": {"clean": {"rev-vdW-DF2": 0.98, "r²SCAN+rVV10": 0.97, "optB88-vdW": 1.05, "RPBE": 1.13}}, "top_above_the_free_molecule_eV": {"clean": {"rev-vdW-DF2": -2.07, "r²SCAN+rVV10": -2.4, "optB88-vdW": -1.87, "RPBE": -0.24}}, "in_rev-vdW-DF2": {"apart": {"Ni(CH2CHCH2)2*": "Ni to 6 Ni; C to 1 Ni (×5); C to 2 Ni", "H*": "H to 3 Ni"}, "at_the_top": {"bonds_to_the_slab_Å": {"Ni1–Ni(l)": [2.39, 2.42, 2.48, 2.49, 2.54], "C2–Ni(l)": [2.04], "C5–Ni(l)": [2.07, 2.27], "C7–Ni(l)": [2.01, 2.13], "C10–Ni(l)": [2.01, 2.18], "C13–Ni(l)": [1.96], "H14–Ni(l)": [1.58, 1.83]}, "own_bonds_Å": {"Ni1–C2": 2.14, "C2–C5": 1.47, "C5–C7": 1.46, "Ni1–C13": 2.02, "C10–C13": 1.5, "Ni1–C15": 2.02, "C13–C15": 1.42}, "bader_charge_e": -0.65, "bader_charges_e": {"Ni1": 0.29, "C2": -0.24, "C5": -0.1, "C7": -0.22, "C10": -0.24, "C13": -0.22, "C15": -0.14}, "work_function_eV": {"the_layer_alone": 4.95, "with_it": 4.2}, "moment_of_the_cell_μB": {"the_layer_alone": 10.81, "with_it": 7.67}, "wavenumbers_cm-1": "759i 97 108 115 140 153 171 185 228 249 320 355 358 389 402 445 462 539 567 638 647 674 725 835 850 865 873 902 965 982 984 1051 1088 1139 1163 1253 1312 1325 1354 1371 1421 1509 2591 2754 2809 2927 2970 2998 3005 3025 3077", "structure_Å": "Ni1 0.00 0.00 3.45; C2 -2.01 -0.08 4.16; H3 -1.46 -0.97 4.55; H4 -1.95 0.79 4.83; C5 -3.39 -0.41 3.77; H6 -4.13 0.39 3.91; C7 -3.90 -1.77 3.72; H8 -3.21 -2.56 4.04; H9 -4.93 -1.88 4.17; C10 1.24 2.58 3.69; H11 0.70 2.97 4.57; H12 2.17 3.21 3.56; C13 1.62 1.14 3.85; H14 3.01 1.04 3.30; C15 1.25 0.38 4.99; H16 1.80 -0.53 5.25; H17 0.74 0.88 5.83; Ni(l) 0.07 0.17 1.07; Ni(l) 0.65 -1.92 1.91; Ni(l) -2.02 0.49 2.20; Ni(l) 2.25 -0.02 2.40; Ni(l) -0.23 2.23 2.37; Ni(l) -3.61 -1.13 1.84; Ni(l) -5.23 -2.78 2.39; Ni(l) 1.39 3.95 2.01; Ni(l) 4.01 1.54 1.85"}}, "notes": ["The two faces' tops are bound in unlike ways, so their difference includes a change of path."], "doubts": ["Some of these results are doubtful; see the notes after them."], "notes_on_the_results": {"doubts": ["Ni(CH2CHCH2)2* has a moment in r²SCAN+rVV10 that differs from rev-vdW-DF2's by over 2 μB, so that energy may include the slab's own magnetism.", "In rev-vdW-DF2 2 of 6 starts of Ni(CH2CHCH2)2* didn't stay as they were. The lowest of those became Ni(CH2CHCH2)* + CH2CHCH2*, 0.10 eV below the given state, which may be short-lived.", "H* has a moment in r²SCAN+rVV10 that differs from rev-vdW-DF2's by over 2 μB, so that energy may include the slab's own magnetism.", "The top has a moment in r²SCAN+rVV10 that differs from rev-vdW-DF2's by over 2 μB, so that energy may include the slab's own magnetism.", "The top had the program's warning on its electronic state: unconfirmed state.", "The layer alone has a moment in r²SCAN+rVV10 that differs from rev-vdW-DF2's by over 2 μB, so that energy may include the slab's own magnetism."]}, "run_times": ["a search for a fragment's layers with the learned potential PET-MAD (97 atoms): 2,556 s on 16 vCPUs (AMD EPYC).", "anneals by molecular dynamics, and relaxations with a learned potential, and not DFT (96 atoms): 114 s on one shared H100.", "relaxations with a learned potential, and not DFT (96 atoms): 1 s on one shared H100.", "rev-vdW-DF2 relaxation of a slab in our DFT code, 5 runs (96 atoms): 242 to 462 s each on 16 vCPUs (AMD EPYC, Intel Xeon).", "rev-vdW-DF2 single point on a slab in our DFT code, with a search for lower electronic states, 3 runs (96 atoms): 377 to 910 s each on 16 vCPUs (AMD EPYC, Intel Xeon).", "a search for a fragment's poses with the learned potential PET-MAD (113 atoms): 1,697 s on 16 vCPUs (AMD EPYC).", "a search for a step's saddles with the learned potential PET-MAD (113 atoms): 2,708 s on 16 vCPUs (Intel Xeon).", "rev-vdW-DF2 search for a saddle and its ends in our DFT code, with the learned potential PET-MAD choosing the steps (113 atoms): 8,880 s on 16 vCPUs (Intel Xeon).", "r²SCAN+rVV10 single point on a slab in our DFT code, with a search for lower electronic states (96 atoms): 1,243 s on 16 vCPUs (Intel Xeon).", "optB88-vdW single point on a slab in our DFT code, with a search for lower electronic states (96 atoms): 943 s on 16 vCPUs (Intel Xeon).", "RPBE single point on a slab in our DFT code, with a search for lower electronic states (96 atoms): 274 s on 16 vCPUs (AMD EPYC).", "rev-vdW-DF2 single point on a slab in our DFT code, with a search for lower electronic states (113 atoms): 664 s on 32 vCPUs (Intel Xeon).", "r²SCAN+rVV10 single point on a slab in our DFT code, with a search for lower electronic states (113 atoms): 684 s on 32 vCPUs (Intel Xeon).", "optB88-vdW single point on a slab in our DFT code, with a search for lower electronic states (113 atoms): 492 s on 32 vCPUs (Intel Xeon).", "RPBE single point on a slab in our DFT code, with a search for lower electronic states (113 atoms): 475 s on 32 vCPUs (Intel Xeon).", "rev-vdW-DF2 force constants of an adsorbate by finite differences in our DFT code, 3 runs (113 atoms): 1,432 to 4,981 s each on 16 vCPUs (Intel Xeon)."]}